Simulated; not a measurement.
{"formula": "CaB6", "space_group": "Pm-3m", "property": "the elastic constants, and the bulk, shear and Young's moduli, in a hybrid", "method": {"name": "small strains in a hybrid, starting from the crystal as relaxed in B3LYP", "program": "dft", "run_in": "B3LYP", "as_run": ["The DFT code strained the relaxed crystal in B3LYP. Its stresses are corrected for a coarse k-mesh by runs of r²SCAN. r²SCAN has next to no gap there, so that correction is rough. With unscreened exchange a metal's shear constants may be further off."], "in_general": "The crystal is strained slightly along each independent direction, in the hybrid that relaxed it and its own magnetic order. Each cell's atoms are relaxed on a coarse k-mesh, and r²SCAN's change of stress on a fine one corrects for that, except in a magnetic or correlated insulator, or where a strain nearly closes r²SCAN's gap. The moduli are Hill's means at 0 K. The DFT code relaxes the crystal and each strained cell's atoms, and gives the stresses. Our own scripts combine them and fit the constants.", "caveats": ["Those differ slightly, which adds to the error of any difference between the runs, and can by itself fail a check."]}, "caution": "Some of these results are doubtful; see the notes after them.", "structure": {"cell": {"a": 4.145}, "sites": [["Ca", "1a", 0, 0, 0], ["B", "6f", 0.2027, 0.5, 0.5]], "relaxed_in": "B3LYP", "starting_structure": "a measured one from the Crystallography Open Database"}, "values": {"bulk_modulus_in_GPa": 152, "shear_modulus_in_GPa": 91, "Young's_modulus_in_GPa": 228}, "notes_on_the_results": {"notes": ["The DFT code strained the relaxed crystal in B3LYP. Its stresses are corrected for a coarse k-mesh by runs of r²SCAN. r²SCAN has next to no gap there, so that correction is rough. With unscreened exchange a metal's shear constants may be further off.", "Elastic constants in GPa (atoms relaxed under strains of about 2%): C₁₁ = 446, C₁₂ = 5.3, C₄₄ = 45.6.", "A polycrystal, by Hill's mean: bulk modulus 152 GPa, shear modulus 91.2 GPa, Young's modulus 228 GPa, Poisson's ratio 0.25. The crystal is so anisotropic that the mean is only a rough guide, since Reuss's and Voigt's bounds put the shear modulus between 66.8 and 116 GPa.", "With 500 k-points on the coarse mesh in place of 256, the bulk and shear moduli are 152 and 91.3 GPa, and single strains' stiffnesses move by up to 1%.", "Held at the hybrid's lattice and not its own, and with its atoms relaxed, r²SCAN gives a bulk modulus of 152 GPa and a shear modulus of 91.5 GPa."], "on_the_method": {"caveats": ["With 500 k-points on the coarse mesh in place of 256, the bulk and shear moduli are 152 and 91.3 GPa, and single strains' stiffnesses move by up to 1%."]}}, "run_times": {"this_calculation": ["r²SCAN relaxation in a fixed cell for the elastic constants, 3 runs (7 atoms, 16×16×16 k-mesh): from 6 s (3 steps) to 29 s (4 steps) on 16 vCPUs, summing to 61 s.", "B3LYP relaxation in a fixed cell for the elastic constants, 2 runs (7 atoms, 256 k-points, 3 steps): 9 to 11 s each on 16 vCPUs (AMD EPYC).", "r²SCAN single point for the elastic constants, 4 runs (7 atoms): from 5 s (256 k-points) to 7 s (500 k-points) on 4 vCPUs (Intel Xeon), summing to 24 s.", "r²SCAN single point for the elastic constants, 2 runs (7 atoms, 16×16×16 k-mesh): 4 s each on 16 vCPUs (AMD EPYC).", "B3LYP single point for the elastic constants, 2 runs (7 atoms, 500 k-points): 14 to 24 s each on 16 vCPUs.", "Together these used 35 vCPU-minutes."]}}